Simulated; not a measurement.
{"formula": "Ba2Au4Zn3Ge", "space_group": "P-4m2", "property": "orbital make-up of the electronic states", "method": {"name": "r²SCAN, with Löwdin's projections of the states", "program": "our DFT code", "known_error": "In our tests on 61 crystals, our DFT code and VASP agreed within 0.05 eV on a centre and 1 point on a share nine times in ten, but another choice of orbitals often changes a share by 10 to 60% of itself, and typically moves a centre by 0.1 eV, or by 0.3 for an early metal's d and 0.7 for a metal's p."}, "notes": ["Our DFT code projects the states on free atoms' orbitals, made orthogonal by Löwdin's method, and our own script averages over energy, so counts and shares are approximate.", "A shell's centre is the mean energy of the middle 80% of its filled states, over all its element's atoms, and its marks are the means around their 10% and 90% points. Its count includes its share of the bonds, so a formally empty shell has one too.", "In our tests against measurement (in arXiv:1505.05245 and arXiv:2007.11150), r²SCAN put the d states of Zn and Cd 1.6 to 3.2 eV too high.", "Energies are from the Fermi level, and states are counted down to −12 eV, or −17 for Ba 5p, Zn 3d, Ge 4s and Ge 4p. A shell may have gaps between its marks, so its centre is a mean and needn't be a level. Weight in a distant band can pull a mark far out, and the centre too.", "Densities of states are of both spins, and are converged to about 5%, except beside narrow peaks and in dips. Those at the Fermi level are averaged over about 0.1 eV, so beside a steep edge they take in its tail.", "The empty d shell of Ba is projected on for the shares, and not for the counts.", "The d shell of Ba is wide enough to take in part of the neighbours' states, so its weight at the Fermi level can be too high.", "These states are calculated without spin–orbit coupling, which would split Au 5d and Ba 5p."], "caution": "Some of these results are doubtful; see the notes after them.", "structure": {"cell": {"a": 4.693, "c": 10.255}, "sites": [["Ba", "2g", 0, 0.5, 0.2492], ["Au", "1a", 0, 0, 0], ["Au", "1b", 0.5, 0.5, 0], ["Au", "2g", 0, 0.5, 0.6217], ["Zn", "1c", 0.5, 0.5, 0.5], ["Zn", "2g", 0, 0.5, 0.8791], ["Ge", "1d", 0, 0, 0.5]], "relaxed_in": "r²SCAN", "starting_structure": "a calculated one from the Alexandria database"}, "values": {"filled_shells": {"Ba 5p": {"electrons_per_atom": 6.0, "centre_eV": -13.72, "lower_mark_eV": -13.8, "upper_mark_eV": -13.2}, "Au 5d": {"electrons_per_atom": 9.8, "centre_eV": -4.8, "lower_mark_eV": -6.1, "upper_mark_eV": -3.8}, "Zn 3d": {"electrons_per_atom": 10.0, "centre_eV": -7.54, "lower_mark_eV": -7.7, "upper_mark_eV": -6.9}, "Ge 4s": {"electrons_per_atom": 1.7, "centre_eV": -8.34, "lower_mark_eV": -9.9, "upper_mark_eV": -2.7}, "Ge 4p": {"electrons_per_atom": 3.5, "centre_eV": -2.88, "lower_mark_eV": -6.4, "upper_mark_eV": -0.5}}, "states_at_the_fermi_level_per_eV_per_atom": 0.35, "mean_states_per_eV_per_atom_in_ranges_from_the_fermi_level": {"−1.5 to 0 eV": 0.35, "−0.3 to 0 eV": 0.34, "0 to 0.3 eV": 0.43, "0 to 1.5 eV": 0.47}, "shares_at_the_fermi_level_percent": {"Ba 5d": 28, "Ge 4p": 12, "Au 5d": 6, "Ge 4s": 1, "the rest": 52}, "states_at_the_fermi_level_per_eV_per_atom_of_its_element": {"Ba 5d": 0.5, "Au 5d": 0.055, "Zn 3d": 0.004, "Ge 4s": 0.037, "Ge 4p": 0.44}}, "ground_state": {"method": "r²SCAN", "program": "our DFT code", "energy_above_hull_meV_per_atom": 46, "magnetic_order": "none"}, "notes_on_the_results": {"notes": ["Within 1.5 eV of the Fermi level the density of states, per eV and atom and averaged over about 0.1 eV, is highest (0.64) at +0.65 eV. Within 1.5 eV of the Fermi level it is lowest (0.30) at −0.75 eV.", "The rest of the states lies in shells that aren't named, such as most elements' outer s, or in no orbital, as between the atoms. At the Fermi level it is so large that the named shells are a poor description. Most metals' empty p shells aren't projected on, so their neighbours' counts and shares take in part of that weight."]}, "run_times": {"this_property": ["Our DFT code, r²SCAN single point with density of states, 2 runs (10 atoms, 256 k-points, 1,372-point k-mesh for the density of states): 38 to 39 s each on 16 vCPUs (AMD EPYC).", "Of these, the runs added for the analysis of the shells (methods run: r²SCAN) used 10 vCPU-minutes.", "Of these, the runs added for the analysis of the Fermi level (methods run: r²SCAN) used 10 vCPU-minutes.", "A calculation may also rest on runs that weren't added for it."]}}